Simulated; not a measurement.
{"material": "amorphous Si₇₄Al₂₆ oxynitride with 37% N", "nominal_atomic_percent": {"Al": 10.09, "N": 22.65, "O": 38.56, "Si": 28.7}, "how_its_cells_were_made": "The learned potential PET-MAD-S 1.6 cooled 6 melts of about 99 atoms (starting temperature 3900 to 4100 K) at 85 to 91 K/ps, with its pressure corrected to DFT's, to 45% of their starting temperature, and then to 300 K in a few ps. VASP, in r²SCAN+rVV10 without spin, then relaxed each glass's atoms and volume at 0 K. Springs kept the hot anions from pairing. So fast a quench leaves more disorder than a real glass has, and the composition may really crystallise or unmix.", "cells": 6, "density": {"method": "The volume that VASP's r²SCAN+rVV10 gave after the learned potential's quench.", "known_error": "It was 4% from the measured density (root mean square) in 45 oxide glasses and dense films.", "g_per_cm3": 2.85}, "thermal_conductivity": {"method": "Calculated by the harmonic theory of Allen and Feldman, in r²SCAN+rVV10 without spin, by our plane-wave PAW DFT code. That relaxed each cell's atoms again at its volume, to 0.003 eV/Å, and found its force constants by perturbation theory, at 500 eV and Γ. They were interpolated to 4×4×4 wavevectors, with the long-ranged forces of the Born charges. A mode's diffusivity sums its couplings to the others by the heat flux, and we gave that sum's delta function a Gaussian's standard deviation of 1.6 to 1.7 meV, which is four spacings of the lower half of the modes. The modes have Bose–Einstein statistics, and the structure is frozen at every temperature. Anharmonicity, the long free paths of sound waves, any electrons' heat and a film's interfaces are left out.", "known_error": "It usually reads low, and it failed its check on films. For about 55 bulk oxide glasses at room temperature, it gave a median 0.8 of the measured value, and 0.65 to 1.1 for eight in ten. About a quarter of those were measured as diffusivities, which we multiplied by our own heat capacities. For 19 oxide and nitride films the median was 0.8 too, but that range was 0.5 to 1.6, and it predicted the changes between one laboratory's films no better than assuming none. In–Zn and In–Ga–Zn oxides read 0.45 to 0.75, and no oxide of Hf or Zr could be checked. Other temperatures are nearly unchecked, and the cold values can be much lower still, as Si₃N₄'s was at 100 K.", "numerical_tests": "In tests on three to fourteen oxide cells each, other k-points, a higher cutoff or HSE06 moved the value at 300 K by under 2%. Twice the atoms moved Al₂O₃'s by 2%, and SiO₂'s by −1 ± 8%. VASP's force constants, with our own sum, agreed within 3% in two cells.", "cautions": ["Some of these results are doubtful; see the notes after them."], "at_300_k_w_per_m_k": 1.17, "its_standard_error_over_the_cells": 0.03, "by_cell_at_300_k_w_per_m_k": {"1": 1.29, "2": 1.14, "3": 1.21, "4": 1.11, "5": 1.08, "6": 1.19}, "thermal_diffusivity_at_300_k_mm2_per_s": 0.564, "by_temperature_w_per_m_k": {"100 K": 0.468, "150 K": 0.726, "200 K": 0.92, "250 K": 1.06, "300 K": 1.17, "400 K": 1.32, "500 K": 1.41, "600 K": 1.46}, "notes_on_the_results": {"cautions": ["In cell 4, halving or doubling the Gaussian changes the value at 100 K by 10%."]}}, "minimum_thermal_conductivity": {"method": "Cahill and Pohl's formula, for comparison, with the speeds of sound from Voigt's averages of VASP's r²SCAN+rVV10 elastic constants. For those a learned potential proposed how the ions follow a strain.", "known_error": "For about 75 oxides and nitrides, the value at 300 K was a median 1.0 times the measured one, and 0.7 to 1.6 for eight in ten. Such cells' Young's moduli average about a fifth under the measured ones, so the speeds are probably a tenth low.", "longitudinal_and_transverse_speeds_km_per_s": [7.87, 4.55], "at_300_k_w_per_m_k": 1.4, "at_high_temperature_w_per_m_k": 1.8}, "thermodynamics": {"method": "Our harmonic sums over the same r²SCAN+rVV10 modes of our DFT code, at constant volume.", "known_error": "They weren't checked against measurements. They leave out anharmonicity, expansion, the glass transition and the configurational entropy.", "heat_capacity_j_per_g_k": {"100 K": 0.209, "150 K": 0.367, "200 K": 0.507, "250 K": 0.627, "300 K": 0.727, "400 K": 0.876, "500 K": 0.975, "600 K": 1.04}, "vibrational_entropy_at_300_k_j_per_k_and_mole_of_atoms": 12.0, "zero_point_energy_mev_per_atom": 104.0}, "vibrations": {"method": "Our sums over the same harmonic r²SCAN+rVV10 modes and Allen–Feldman diffusivities of our DFT code, with the cells pooled. A participation ratio is 1 where all atoms share a mode's energy equally.", "known_error": "They weren't checked against measurements. In four cells of various glasses, VASP's wavenumbers agreed within about 5 cm⁻¹ (root mean square). So small a cell describes the lowest band poorly, and overstates a localised mode's participation ratio.", "columns": ["per cent of the modes", "their mean diffusivity in mm²/s", "per cent of the conductivity at 300 K", "their mean participation ratio at Γ", "per cent of the infrared intensity at Γ, by the Born charges of every cell"], "by_wavenumber_per_cm": {"0 to 100": [2.3, 1.382, 9.3, 0.29, 0.1], "100 to 200": [9.5, 0.803, 22.1, 0.48, 0.8], "200 to 300": [13.1, 0.665, 23.4, 0.47, 2.2], "300 to 400": [13.7, 0.585, 19.3, 0.49, 4.6], "400 to 500": [11.6, 0.456, 11.1, 0.46, 8.1], "500 to 600": [8.2, 0.392, 5.7, 0.42, 6.3], "600 to 700": [7.8, 0.318, 3.5, 0.34, 8.0], "700 to 800": [8.2, 0.237, 2.2, 0.3, 11.8], "800 to 900": [7.3, 0.208, 1.3, 0.23, 16.9], "900 to 1000": [6.2, 0.187, 0.8, 0.15, 16.4], "1000 to 1100": [6.7, 0.232, 0.8, 0.17, 16.1], "1100 to 1200": [4.4, 0.266, 0.5, 0.13, 6.9], "1200 to 1300": [1.0, 0.118, 0.0, 0.04, 1.6], "1300 to 1400": [0.1, 0.054, 0.0, 0.02, 0.1]}}, "dielectric_response": {"method": "Perturbation theory in r²SCAN+rVV10 by our DFT code, on a shifted 2×2×2 mesh, with the ions' part from the harmonic modes at Γ. One soft mode can dominate that part in a cell, so these are medians over every cell.", "known_error": "These weren't themselves checked against measurements. In 356 oxide cells both constants were a median 2% above those of a method in VASP, whose static constant erred by about 25% against measured oxides. That one was 1.6 to 1.8 times too high for five of nine films with much La or Zr, and only 0.4 to 0.6 of the four highest measured constants, those of Nb₂O₅, SrTa₂O₆, LaLuO₃ and a bismuth borate.", "electronic_dielectric_constant": 3.05, "static_dielectric_constant": 6.68, "mean_born_charges_e": {"Al": 2.82, "N": -2.17, "O": -1.84, "Si": 3.2}}, "run_times": ["r²SCAN+rVV10 relaxation, perturbation theory with a field and Allen–Feldman sums in our DFT code, 6 runs (98 to 103 atoms): 333 to 437 s each on 16 vCPUs (AMD EPYC)."]}